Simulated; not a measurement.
{"formula": "GaAlSb2", "space_group": "I-42d", "property": "point defect", "of": {"defect": "interstitial H"}, "method": {"name": "DD-RSH-CAM supercell at one k-point, with the atoms held where r²SCAN+rVV10 left them after a search in PBEsol, and corrected for its size", "program": "Our DFT code for the hybrid's energies, with VASP 6.6.1 for the search and the defect's orbitals, our DFT code for the band gap and the permittivities, and pydefect 0.10.1 for the correction", "known_error": "Hydrogen's levels were 0.13 eV from measured ones on average in eight semiconductors. Those checks against measurement, and any on this hybrid's levels in the notes, took its energies from VASP, and weren't repeated with our DFT code's, which are used here."}, "notes": ["Charges from +1 to −1 were calculated, in a supercell of 48 atoms whose images lie 11.5 Å apart. There, at one mean-value k-point, away from Γ, VASP relaxed ten defect structures with PBEsol, and then, with r²SCAN+rVV10, the best at each charge that the defect held. A relaxation stops, often at its first step in the second functional, once it is predicted to gain under 4 meV more in the first or 8 meV in the second, and that gain is counted. One that runs out of steps may have up to 50 meV left. The size correction (after Kumagai and Oba) uses a static permittivity of 13.4 to 13.5 by axis.", "Only its likeliest places were calculated, so a lower one may have been missed. Only the nearest neighbours are listed, so longer bonds may be left out.", "The remaining notes are on the crystal's structure and ground state.", "Without spin–orbit coupling, a narrow gap in r²SCAN+rVV10 of a compound of Sb, Te, Hg or Tl can be too wide as well as too narrow.", "With spin–orbit coupling a gap in r²SCAN+rVV10 is usually too narrow, so it needn't be nearer the real one than the gap without."], "structure": {"cell": {"a": 6.141, "c": 12.228}, "sites": [["Ga", "4a", 0, 0, 0], ["Al", "4b", 0, 0, 0.5], ["Sb", "8d", 0.2476, 0.25, 0.125]], "relaxed_in": "r²SCAN+rVV10", "starting_structure": "a calculated one from the Alexandria database"}, "values": {"host_band_gap_eV": 1.46, "stable_charges": [1, -1], "transition_levels": [{"charges": "+1/-1", "above_valence_band_eV": 0.47, "below_conduction_band_eV": 0.99}]}, "ground_state": {"method": "r²SCAN+rVV10", "program": "our DFT code", "energy_above_hull_meV_per_atom": 3, "magnetic_order": "none"}, "notes_on_the_results": {"notes": ["VASP then ran DD-RSH-CAM on three of the defect's structures and on the perfect cell, with the atoms held. Those are the states that were stable in r²SCAN or might become so, and the hybrid hasn't tested any other charge. The valence-band top is the perfect cell's highest level, moved by r²SCAN's step from its k-point to the true top, and the gap of 1.5 eV is DD-RSH-CAM's by our DFT code. These values leave out spin–orbit coupling, which narrows the ground state's gap by 0.21 eV. DD-RSH-CAM's share of exact exchange falls from 100% at short range to 8% at long range, which is the inverse of the crystal's electronic permittivity, and is half way between at 0.4 Å. Our DFT code then ran each of VASP's DD-RSH-CAM supercells again, with its own PAW files, starting from VASP's spins, and sought no other spin. The hybrid's energies and forces, the potentials for its size corrections and the perfect cell's levels are all our DFT code's. VASP's runs give only the shapes and heights of the defect's orbitals, which decide whether a state counts, and the atoms' shares of the spin.", "As the Fermi level rises through the gap, the defect's charge goes from +1 to −1. (+1/−1) lies 0.47 eV above the valence-band top and 0.99 eV below the conduction-band bottom. It takes more than one electron at once (negative U), and there the charge 0 lies 0.45 eV higher by a hydrogen-like estimate.", "Counting from the valence-band top, the study from r²SCAN+rVV10's energies, in HSE06's gap of 1.4 eV, has (+1/−1) at 0.38 eV. That puts (+1/−1) 1.04 eV below HSE06's conduction-band bottom.", "At a charge of +1, it has 1 Sb at 1.78 Å and 1 Ga at 1.81 Å. At a charge of −1, it has 2 Al at 1.78 to 1.85 Å."]}, "run_times": {"this_property": ["Our DFT code, r²SCAN DFPT permittivity and Born charges with their ground state (8 atoms, 5×5×5 k-mesh, 9×9×9 k-mesh for the density and further k-points of its own for the field's response): 66 s on 16 vCPUs (AMD EPYC).", "Our DFT code, RPA@r²SCAN dielectric matrix at one q-point with its ground state (8 atoms, 4 k-points, 962 empty bands, 150 eV screening cutoff): 23 s on 16 vCPUs (AMD EPYC).", "Our DFT code, DD-RSH-CAM single point (8 atoms, 75 k-points): 44 s on 16 vCPUs (AMD EPYC).", "Our DFT code, DD-RSH-CAM's screened stand-in single point with band energies (8 atoms, 75 k-points, bands at 5 k-points): 2.0 min on 16 vCPUs (AMD EPYC).", "Our DFT code, r²SCAN single point, 2 runs (8 atoms): 7 s (36 k-points) and 7 s (200 k-points) on 4 vCPUs (AMD EPYC).", "Our DFT code, r²SCAN single point with band energies, 3 runs (8 atoms): from 7 s (75 k-points, bands at 4 k-points) to 10 s (36 k-points, bands at 49 k-points) on 4 vCPUs (AMD EPYC), summing to 25 s.", "Our DFT code, HSE06 single point with band energies (8 atoms, 75 k-points, bands at 5 k-points): 89 s on 16 vCPUs (AMD EPYC).", "Our DFT code, r²SCAN DFPT Γ-point phonons, permittivity and Born charges with their ground state (8 atoms, 5×5×5 k-mesh, 9×9×9 k-mesh for the density and further k-points of its own for the field's response): 80 s on 16 vCPUs (AMD EPYC).", "pydefect, finite-size charge corrections, 14 runs: 2 to 3 s each on 4 vCPUs, summing to 33 s.", "Our DFT code, DD-RSH-CAM single point of a supercell, 4 runs (1 k-point): from 5.8 min (49 atoms) to 18 min (49 atoms, spin-polarised) on 4 vCPUs (Intel Xeon), summing to 43 min.", "Its runs, timed or not, include those on the perfect crystal, and the semilocal search for the defect's structures."]}}